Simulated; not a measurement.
{"series": "Ions by the loss of O from V(O)X3, in the gas", "what_changes": "the ligand X", "about": "These values are gathered from the members' own records, and the series may have further members that aren't given here. A pair of members is compared in the methods that have both. The methods disagree on it if two put it in opposite orders, each by more than any stated margin, and it's otherwise too close to tell if one is within that margin. Signs are counted likewise. A percentage is null where the mean size is within the margin. Agreement between methods doesn't show that they're right.", "quantities": [{"quantity": "the threshold at 0 K of dissociative attachment, with the electron on what is lost, in eV", "methods_and_checks": ["A threshold is the least energy that an electron has to bring for the parts at rest, with no barrier or resonance calculated, and a negative one means that the step gives out energy. Single points in PySCF, in a triple-zeta basis with diffuse functions (quadruple zeta for CCSD(T)), on ωB97X-D3(BJ) structures, with a shared spin–orbit shift and, unless the value is vertical, zero-point energy. A member may never have been made. Each ion has the lowest form that any start reached. Other isomers weren't searched for, and may lie lower. Thresholds of attachment aren't checked against measurements."], "members": [{"member": "e⁻ + V(O)H3 → VH3 + O⁻ (X = H)", "note": "ωB97M-V is 0.92 eV from CCSD(T) for this value, so the main value is unsure. CCSD(T) is unsure, since its triples move it by 1.21 eV for this value.", "ωB97M-V": 4.33, "PBE0-D3(BJ)": 4.48, "r²SCAN-D4": 5.1, "B2GP-PLYP-D3(BJ)": 5.45, "CCSD(T)": 5.25}, {"member": "e⁻ + V(O)Me3 → VMe3 + O⁻ (X = Me)", "note": "ωB97M-V is 0.96 eV from CCSD(T) for this value, so the main value is unsure. CCSD(T) is unsure, since its triples move it by 1.25 eV for this value.", "ωB97M-V": 4.79, "PBE0-D3(BJ)": 4.96, "r²SCAN-D4": 5.64, "B2GP-PLYP-D3(BJ)": 5.95, "CCSD(T)": 5.75}, {"member": "e⁻ + V(O)Et3 → VEt3 + O⁻ (X = Et)", "note": "VEt3 has 2 further V–H contacts at a bonding distance (2.01, 2.02 Å).", "ωB97M-V": 4.74, "PBE0-D3(BJ)": 4.89, "r²SCAN-D4": 5.46, "B2GP-PLYP-D3(BJ)": 5.92}, {"member": "e⁻ + VOF3 → VF3 + O⁻ (X = F)", "note": "ωB97M-V is 0.87 eV from CCSD(T) for this value, so the main value is unsure. CCSD(T) is unsure, since its triples move it by 1.43 eV for this value.", "ωB97M-V": 3.71, "PBE0-D3(BJ)": 3.94, "r²SCAN-D4": 4.8, "B2GP-PLYP-D3(BJ)": 4.87, "CCSD(T)": 4.58}, {"member": "e⁻ + VOCl3 → VCl3 + O⁻ (X = Cl)", "note": "ωB97M-V is 1.04 eV from CCSD(T) for this value, so the main value is unsure. CCSD(T) is unsure, since its triples move it by 1.54 eV for this value.", "ωB97M-V": 3.59, "PBE0-D3(BJ)": 3.85, "r²SCAN-D4": 4.64, "B2GP-PLYP-D3(BJ)": 5.15, "CCSD(T)": 4.63}, {"member": "e⁻ + VOBr3 → VBr3 + O⁻ (X = Br)", "note": "ωB97M-V is 1.09 eV from CCSD(T) for this value, so the main value is unsure. CCSD(T) is unsure, since its triples move it by 1.55 eV for this value. Its own record has more doubts.", "ωB97M-V": 3.62, "PBE0-D3(BJ)": 3.89, "r²SCAN-D4": 4.67, "CCSD(T)": 4.71}, {"member": "e⁻ + VO(NH2)3 → V(NH2)3 + O⁻ (X = NH2, amido)", "note": "ωB97M-V is 0.90 eV from CCSD(T) for this value, so the main value is unsure. CCSD(T) is unsure, since its triples move it by 1.37 eV for this value.", "ωB97M-V": 4.43, "PBE0-D3(BJ)": 4.62, "r²SCAN-D4": 5.32, "B2GP-PLYP-D3(BJ)": 5.67, "CCSD(T)": 5.33}, {"member": "e⁻ + VO(OH)3 → V(OH)3 + O⁻ (X = OH, hydroxo)", "note": "ωB97M-V is 0.93 eV from CCSD(T) for this value, so the main value is unsure. CCSD(T) is unsure, since its triples move it by 1.44 eV for this value.", "ωB97M-V": 4.21, "PBE0-D3(BJ)": 4.44, "r²SCAN-D4": 5.24, "B2GP-PLYP-D3(BJ)": 5.41, "CCSD(T)": 5.14}, {"member": "e⁻ + VO(OMe)3 → V(OMe)3 + O⁻ (X = OMe, methoxo)", "ωB97M-V": 4.34, "PBE0-D3(BJ)": 4.53, "r²SCAN-D4": 5.32, "B2GP-PLYP-D3(BJ)": 5.6}, {"member": "e⁻ + VO(OEt)3 → V(OEt)3 + O⁻ (X = OEt, ethoxo)", "ωB97M-V": 4.34, "PBE0-D3(BJ)": 4.54, "r²SCAN-D4": 5.34, "B2GP-PLYP-D3(BJ)": 5.65}, {"member": "e⁻ + VO(OiPr)3 → V(OiPr)3 + O⁻ (X = OiPr, isopropoxo)", "ωB97M-V": 4.36, "PBE0-D3(BJ)": 4.57, "r²SCAN-D4": 5.36, "B2GP-PLYP-D3(BJ)": 5.68}]}, {"quantity": "the threshold at 0 K of dissociative ionisation, in eV", "methods_and_checks": ["A threshold is the least energy that an electron has to bring for the parts at rest, with no barrier or resonance calculated, and a negative one means that the step gives out energy. Single points in PySCF, in a triple-zeta basis with diffuse functions (quadruple zeta for CCSD(T)), on ωB97X-D3(BJ) structures, with a shared spin–orbit shift and, unless the value is vertical, zero-point energy. A member may never have been made. Each ion has the lowest form that any start reached. Other isomers weren't searched for, and may lie lower. The check that follows covers only the members that are marked as within it. On 16 measured thresholds of dissociative ionisation (of halomethanes, three hydrides and three carbonyls), ωB97M-V is off by a mean of 0.25 eV (2.1%), which passes the limit of 3% that was set beforehand, as do its trends."], "members": [{"member": "e⁻ + V(O)H3 → VH3⁺ (rearranged) + O + 2 e⁻ (X = H)", "note": "VH3⁺ has 1 new H–H contact at a bonding distance (0.77 Å). So this value isn't comparable with an intact ion's. ωB97M-V is 0.89 eV from CCSD(T) for this value, so the main value is unsure. CCSD(T) is unsure, since its triples move it by 1.62 eV for this value.", "ωB97M-V": 12.67, "PBE0-D3(BJ)": 12.7, "r²SCAN-D4": 13.67, "B2GP-PLYP-D3(BJ)": 13.54, "CCSD(T)": 13.56}, {"member": "e⁻ + V(O)Me3 → VMe3⁺ (rearranged) + O + 2 e⁻ (X = Me)", "note": "VMe3⁺ has 2 new V–H contacts at a bonding distance (2.03, 2.05 Å) and 1 new C–C contact at a bonding distance (1.53 Å). So this value isn't comparable with an intact ion's. ωB97M-V is 1.00 eV from CCSD(T) for this value, so the main value is unsure. CCSD(T) is unsure, since its triples move it by 1.70 eV for this value.", "ωB97M-V": 12.77, "PBE0-D3(BJ)": 12.81, "r²SCAN-D4": 13.86, "B2GP-PLYP-D3(BJ)": 13.82, "CCSD(T)": 13.77}, {"member": "e⁻ + V(O)Et3 → VEt3⁺ (rearranged) + O + 2 e⁻ (X = Et)", "note": "VEt3⁺ has 1 new V–C contact at a bonding distance (2.33 Å) and 1 new V–H contact at a bonding distance (1.92 Å). So this value isn't comparable with an intact ion's. In the reference determinant of B2GP-PLYP-D3(BJ), VEt3⁺ is a mixture of spins (⟨S²⟩ is 0.96, against 0.75 for a pure doublet), which makes B2GP-PLYP-D3(BJ) less sure.", "ωB97M-V": 12.57, "PBE0-D3(BJ)": 12.48, "r²SCAN-D4": 12.99, "B2GP-PLYP-D3(BJ)": 13.41}, {"member": "e⁻ + VOF3 → VF3⁺ + O + 2 e⁻ (X = F)", "note": "ωB97M-V is 0.70 eV from CCSD(T) for this value, so the main value is unsure. CCSD(T) is unsure, since its triples move it by 0.89 eV for this value.", "ωB97M-V": 15.39, "PBE0-D3(BJ)": 15.42, "r²SCAN-D4": 15.93, "B2GP-PLYP-D3(BJ)": 16.26, "CCSD(T)": 16.08}, {"member": "e⁻ + VOBr3 → VBr3⁺ + O + 2 e⁻ (X = Br)", "note": "ωB97M-V is 0.46 eV from CCSD(T) for this value, so the main value is unsure. CCSD(T) is unsure, since its triples move it by 0.81 eV for this value.", "ωB97M-V": 14.29, "PBE0-D3(BJ)": 14.19, "r²SCAN-D4": 14.67, "B2GP-PLYP-D3(BJ)": 15.07, "CCSD(T)": 14.75}, {"member": "e⁻ + VO(NH2)3 → V(NH2)3⁺ + O + 2 e⁻ (X = NH2, amido)", "note": "ωB97M-V is 0.58 eV from CCSD(T) for this value, so the main value is unsure. CCSD(T) is unsure, since its triples move it by 0.96 eV for this value.", "ωB97M-V": 12.94, "PBE0-D3(BJ)": 12.89, "r²SCAN-D4": 13.42, "B2GP-PLYP-D3(BJ)": 13.74, "CCSD(T)": 13.51}, {"member": "e⁻ + VO(OH)3 → V(OH)3⁺ + O + 2 e⁻ (X = OH, hydroxo)", "note": "ωB97M-V is 0.60 eV from CCSD(T) for this value, so the main value is unsure. CCSD(T) is unsure, since its triples move it by 0.94 eV for this value.", "ωB97M-V": 13.41, "PBE0-D3(BJ)": 13.42, "r²SCAN-D4": 13.98, "B2GP-PLYP-D3(BJ)": 14.17, "CCSD(T)": 14.01}, {"member": "e⁻ + VO(OMe)3 → V(OMe)3⁺ + O + 2 e⁻ (X = OMe, methoxo)", "ωB97M-V": 12.55, "PBE0-D3(BJ)": 12.48, "r²SCAN-D4": 13.0, "B2GP-PLYP-D3(BJ)": 13.2}, {"member": "e⁻ + VO(OEt)3 → V(OEt)3⁺ + O + 2 e⁻ (X = OEt, ethoxo)", "ωB97M-V": 12.39, "PBE0-D3(BJ)": 12.31, "r²SCAN-D4": 12.8, "B2GP-PLYP-D3(BJ)": 13.04}, {"member": "e⁻ + VO(OiPr)3 → V(OiPr)3⁺ + O + 2 e⁻ (X = OiPr, isopropoxo)", "ωB97M-V": 12.29, "PBE0-D3(BJ)": 12.2, "r²SCAN-D4": 12.7, "B2GP-PLYP-D3(BJ)": 12.94}], "agreement": {"margin": 0.05, "all methods": {"on_each_member's_sign": {"agree": 10, "disagree": 0}, "on_each_pair's_order": {"agree": 42, "disagree": 2, "too_close_to_tell": 1}}, "PBE0-D3(BJ) against ωB97M-V": {"on_each_member's_sign": {"agree": 10, "disagree": 0}, "on_each_pair's_order": {"agree": 44, "disagree": 0, "too_close_to_tell": 1}, "mean_difference": -0.037, "mean_absolute_difference_as_percent_of_the_mean_size": 0.4, "mean_absolute_difference_in_changes_between_members_as_percent_of_their_mean_size": 6.4}, "r²SCAN-D4 against ωB97M-V": {"on_each_member's_sign": {"agree": 10, "disagree": 0}, "on_each_pair's_order": {"agree": 42, "disagree": 2, "too_close_to_tell": 1}, "mean_difference": 0.575, "mean_absolute_difference_as_percent_of_the_mean_size": 4.4, "mean_absolute_difference_in_changes_between_members_as_percent_of_their_mean_size": 25.1}, "B2GP-PLYP-D3(BJ) against ωB97M-V": {"on_each_member's_sign": {"agree": 10, "disagree": 0}, "on_each_pair's_order": {"agree": 43, "disagree": 1, "too_close_to_tell": 1}, "mean_difference": 0.792, "mean_absolute_difference_as_percent_of_the_mean_size": 6.0, "mean_absolute_difference_in_changes_between_members_as_percent_of_their_mean_size": 13.9}, "CCSD(T) against ωB97M-V": {"on_each_member's_sign": {"agree": 6, "disagree": 0}, "on_each_pair's_order": {"agree": 13, "disagree": 1, "too_close_to_tell": 1}, "mean_difference": 0.702, "mean_absolute_difference_as_percent_of_the_mean_size": 5.2, "mean_absolute_difference_in_changes_between_members_as_percent_of_their_mean_size": 20.1}}}, {"quantity": "the threshold at 0 K of dissociative attachment, with the electron on what remains, in eV", "methods_and_checks": ["A threshold is the least energy that an electron has to bring for the parts at rest, with no barrier or resonance calculated, and a negative one means that the step gives out energy. Single points in PySCF, in a triple-zeta basis with diffuse functions (quadruple zeta for CCSD(T)), on ωB97X-D3(BJ) structures, with a shared spin–orbit shift and, unless the value is vertical, zero-point energy. A member may never have been made. Each ion has the lowest form that any start reached. Other isomers weren't searched for, and may lie lower. Thresholds of attachment aren't checked against measurements."], "members": [{"member": "e⁻ + V(O)H3 → VH3⁻ + O (X = H)", "note": "ωB97M-V is 0.89 eV from CCSD(T) for this value, so the main value is unsure. CCSD(T) is unsure, since its triples move it by 1.48 eV for this value.", "ωB97M-V": 4.27, "PBE0-D3(BJ)": 4.34, "r²SCAN-D4": 5.18, "B2GP-PLYP-D3(BJ)": 5.4, "CCSD(T)": 5.16}, {"member": "e⁻ + V(O)Me3 → VMe3⁻ + O (X = Me)", "note": "ωB97M-V is 0.85 eV from CCSD(T) for this value, so the main value is unsure. CCSD(T) is unsure, since its triples move it by 1.49 eV for this value.", "ωB97M-V": 5.17, "PBE0-D3(BJ)": 5.28, "r²SCAN-D4": 6.13, "B2GP-PLYP-D3(BJ)": 6.29, "CCSD(T)": 6.02}, {"member": "e⁻ + V(O)Et3 → VEt3⁻ (rearranged) + O (X = Et)", "note": "VEt3⁻ has 2 stretched or broken V–H bonds (3.26, 3.27 Å). So this value isn't comparable with an intact ion's.", "ωB97M-V": 5.35, "PBE0-D3(BJ)": 5.45, "r²SCAN-D4": 6.26, "B2GP-PLYP-D3(BJ)": 6.52}, {"member": "e⁻ + VOF3 → VF3⁻ + O (X = F)", "note": "ωB97M-V is 0.86 eV from CCSD(T) for this value, so the main value is unsure. CCSD(T) is unsure, since its triples move it by 1.82 eV for this value.", "ωB97M-V": 3.39, "PBE0-D3(BJ)": 3.56, "r²SCAN-D4": 4.76, "B2GP-PLYP-D3(BJ)": 4.47, "CCSD(T)": 4.25}, {"member": "e⁻ + VOBr3 → VBr3⁻ + O (X = Br)", "note": "ωB97M-V is 1.27 eV from CCSD(T) for this value, so the main value is unsure. CCSD(T) is unsure, since its triples move it by 2.21 eV for this value.", "ωB97M-V": 1.75, "PBE0-D3(BJ)": 2.16, "r²SCAN-D4": 3.32, "B2GP-PLYP-D3(BJ)": 3.62, "CCSD(T)": 3.03}, {"member": "e⁻ + VO(NH2)3 → V(NH2)3⁻ + O (X = NH2, amido)", "note": "ωB97M-V is 0.86 eV from CCSD(T) for this value, so the main value is unsure. CCSD(T) is unsure, since its triples move it by 1.72 eV for this value.", "ωB97M-V": 5.39, "PBE0-D3(BJ)": 5.55, "r²SCAN-D4": 6.5, "B2GP-PLYP-D3(BJ)": 6.57, "CCSD(T)": 6.25}, {"member": "e⁻ + VO(OH)3 → V(OH)3⁻ + O (X = OH, hydroxo)", "note": "ωB97M-V is 0.84 eV from CCSD(T) for this value, so the main value is unsure. CCSD(T) is unsure, since its triples move it by 1.72 eV for this value.", "ωB97M-V": 4.82, "PBE0-D3(BJ)": 4.94, "r²SCAN-D4": 5.97, "B2GP-PLYP-D3(BJ)": 5.9, "CCSD(T)": 5.66}, {"member": "e⁻ + VO(OMe)3 → V(OMe)3⁻ + O (X = OMe, methoxo)", "ωB97M-V": 5.0, "PBE0-D3(BJ)": 5.14, "r²SCAN-D4": 6.21, "B2GP-PLYP-D3(BJ)": 6.31}, {"member": "e⁻ + VO(OEt)3 → V(OEt)3⁻ + O (X = OEt, ethoxo)", "ωB97M-V": 4.94, "PBE0-D3(BJ)": 5.11, "r²SCAN-D4": 6.19, "B2GP-PLYP-D3(BJ)": 6.29}, {"member": "e⁻ + VO(OiPr)3 → V(OiPr)3⁻ + O (X = OiPr, isopropoxo)", "ωB97M-V": 4.92, "PBE0-D3(BJ)": 5.09, "r²SCAN-D4": 6.16, "B2GP-PLYP-D3(BJ)": 6.27}], "agreement": {"margin": 0.05, "all methods": {"on_each_member's_sign": {"agree": 10, "disagree": 0}, "on_each_pair's_order": {"agree": 37, "disagree": 2, "too_close_to_tell": 6}}, "PBE0-D3(BJ) against ωB97M-V": {"on_each_member's_sign": {"agree": 10, "disagree": 0}, "on_each_pair's_order": {"agree": 41, "disagree": 0, "too_close_to_tell": 4}, "mean_difference": 0.162, "mean_absolute_difference_as_percent_of_the_mean_size": 3.6, "mean_absolute_difference_in_changes_between_members_as_percent_of_their_mean_size": 7.8}, "r²SCAN-D4 against ωB97M-V": {"on_each_member's_sign": {"agree": 10, "disagree": 0}, "on_each_pair's_order": {"agree": 37, "disagree": 2, "too_close_to_tell": 6}, "mean_difference": 1.17, "mean_absolute_difference_as_percent_of_the_mean_size": 26.0, "mean_absolute_difference_in_changes_between_members_as_percent_of_their_mean_size": 21.5}, "B2GP-PLYP-D3(BJ) against ωB97M-V": {"on_each_member's_sign": {"agree": 10, "disagree": 0}, "on_each_pair's_order": {"agree": 38, "disagree": 0, "too_close_to_tell": 7}, "mean_difference": 1.26, "mean_absolute_difference_as_percent_of_the_mean_size": 28.1, "mean_absolute_difference_in_changes_between_members_as_percent_of_their_mean_size": 20.8}, "CCSD(T) against ωB97M-V": {"on_each_member's_sign": {"agree": 6, "disagree": 0}, "on_each_pair's_order": {"agree": 15, "disagree": 0}, "mean_difference": 0.93, "mean_absolute_difference_as_percent_of_the_mean_size": 22.5, "mean_absolute_difference_in_changes_between_members_as_percent_of_their_mean_size": 9.6}}}]}